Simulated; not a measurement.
{"formula": "BaMg4In8", "space_group": "I4/mmm", "property": "relaxed structure and formation energy", "method": {"name": "r²SCAN", "program": "dft", "known_error": "On alloys and other crystals with few anions or none in our tests, it missed measured formation enthalpies by 0.05 eV per atom and volumes by 1.5% on average. Its competing phases and elements may have used any of our builds. Put on one zero, their energies agreed within 0.13 meV per atom in nine of ten, but about one magnetic run in fifty ended in another state."}, "notes": ["A learned potential took the relaxation's first steps, and DFT finished it. No distortion of lower symmetry was looked for, except any that an order of spins or orbitals brings, so the crystal may be unstable against one.", "The hull is built from a list of measured and predicted phases of these elements, in the same method. Most of those were relaxed by a learned potential and then loosely by DFT, which in a few left the potential's cell as it was.", "The states at the Fermi level are averaged over about 0.1 eV.", "A label such as In1 counts that element's sites, in the structure's order.", "The formation energy is relative to bcc Ba, hcp Mg and tetragonal In.", "Our list of phases has no other structure of this formula, so none was compared."], "structure": {"cell": {"a": 10.334, "c": 6.255}, "sites": [["Ba", "2a", 0, 0, 0], ["Mg", "8f", 0.25, 0.25, 0.25], ["In", "8i", 0.3489, 0, 0], ["In", "8j", 0.2771, 0.5, 0]], "relaxed_in": "r²SCAN", "before_relaxation": {"source": "a calculated one from the Alexandria database", "space_group": "I4/mmm", "cell": {"a": 10.421, "c": 6.301}, "sites": [["Ba", "2a", 0, 0, 0], ["Mg", "8f", 0.25, 0.25, 0.25], ["In", "8i", 0.3493, 0, 0], ["In", "8j", 0.2791, 0.5, 0]]}}, "values": {"formation_energy_eV_per_atom": -0.244, "energy_above_hull_meV_per_atom": 37, "cohesive_energy_eV_per_atom": 2.4, "band_gap_eV": 0.0, "states_at_fermi_level_per_eV_per_atom": 0.38, "unenhanced_sommerfeld_coefficient_mJ_per_K2_per_mol_of_atoms": 0.88, "density_g_per_cm3": 5.73, "volume_Å3_per_atom": 25.69, "magnetic_order": "none", "dimensions_of_bonding": 3, "is_polar": false, "nearest_neighbours_Å": {"Mg–In": 3.03, "In–In": 3.12, "Ba–In": 3.61}, "neighbours": {"Ba": "12 In (4 at 3.61 and 8 at 3.88 Å) and 8 Mg at 3.97 Å", "Mg": "8 In (4 at 3.03 and 4 at 3.19 Å), 2 Mg at 3.13 Å and 2 Ba at 3.97 Å [icosahedron]", "In1": "5 In (1 at 3.12, 2 at 3.26 and 2 at 3.39 Å), 4 Mg at 3.19 Å and 1 Ba at 3.61 Å", "In2": "4 Mg at 3.03 Å, 6 In (4 at 3.26 and 2 at 3.39 Å) and 2 Ba at 3.88 Å [distorted icosahedron]"}, "lowest_mixture_of_other_formulas": [{"formula": "MgIn", "space_group": "P4/mmm", "share_of_atoms": 0.615, "formation_energy_eV_per_atom": -0.136, "structure_is_from": "the Materials Project"}, {"formula": "BaIn4", "space_group": "I4/mmm", "share_of_atoms": 0.385, "formation_energy_eV_per_atom": -0.513, "structure_is_from": "the Materials Project"}], "energy_above_that_mixture_meV_per_atom": 37}, "notes_on_the_results": {"notes": ["The relaxed crystal is itself among the listed phases, one from Alexandria.", "No moments survive from a start with parallel spins."]}, "run_times": {"relaxation_and_ground_state": ["The learned potential PET-MAD, first guess at the structure, which DFT may not use (13 atoms): 11 s on 4 vCPUs (Intel Xeon).", "r²SCAN single point, 4 runs (13 atoms): from 10 s (96 k-points, light settings) to 21 s (32 k-points, spin-polarised) on 4 vCPUs (AMD EPYC), summing to 67 s.", "r²SCAN relaxation (13 atoms, 160 k-points, 5 steps): 15 s on 16 vCPUs (Intel Xeon).", "r²SCAN single point with band energies (13 atoms, 160 k-points, bands at 84 k-points): 21 s on 16 vCPUs (AMD EPYC).", "Together these used 15 vCPU-minutes."]}}